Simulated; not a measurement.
{"formula": "K2PuI4Cl2", "space_group": "C2/m", "property": "orbital make-up of the electronic states", "method": {"name": "r²SCAN+U (U = 1 eV on Pu), with Löwdin's projections of the states", "program": "dft", "known_error": "We haven't tested it with a U on an f shell, and without a U another choice of orbitals often changes a share by 10 to 60% of itself, and typically moves a centre by 0.1 eV, or by 0.3 for an early metal's d and 0.7 for a metal's p."}, "notes": ["The DFT code projects the states on free atoms' orbitals, made orthogonal by Löwdin's method, and our own script averages over energy, so counts and shares are approximate.", "A shell's centre is the mean energy of the middle 80% of its filled states, over all its element's atoms, and its marks are the means around their 10% and 90% points. Its count includes its share of the bonds, so a formally empty shell has one too.", "Energies are from the valence-band top, and states are counted down to −12 eV, or −17 for K 3p, Pu 6d, I 5p and Cl 3p. A shell may have gaps between its marks, so its centre is a mean and needn't be a level. Weight in a distant band can pull a mark far out, and the centre too.", "The U lowers the filled states of the shell that it acts on and raises the empty ones, so these figures depend on its size.", "In reality the 5f states of Pu are much changed by spin–orbit coupling and by correlation, which are left out, so their figures are only a rough guide.", "The shares of the highest filled and the lowest empty state are means over any states that are degenerate with them. Those within 0.3 eV can differ, since a flatter band nearby can outweigh that state.", "The rest of the states lies in shells that aren't named, such as most elements' outer s, or in no orbital, as between the atoms. Most metals' empty p shells aren't projected on, so their neighbours' counts and shares take in part of that weight.", "The d shell of Pu is wide enough to take in part of the neighbours' states, so its weight in the filled states can be too high.", "These states are calculated without spin–orbit coupling, which would split I 5p.", "The remaining notes are on the crystal's structure and ground state.", "r²SCAN+U can choose the wrong magnetic order, or give one to a crystal that really has none."], "caution": "The crystal's structure or ground state is in some doubt; see the notes after the results.", "values": {"filled_shells": {"K 3p": {"electrons_per_atom": 6.0, "centre_eV": -13.15, "lower_mark_eV": -13.2, "upper_mark_eV": -13.1}, "Pu 6d": {"electrons_per_atom": 2.4, "centre_eV": null, "lower_mark_eV": null, "upper_mark_eV": -1.3}, "Pu 5f": {"electrons_per_atom": 5.0, "centre_eV": -2.1, "lower_mark_eV": -2.9, "upper_mark_eV": -0.7}, "I 5p": {"electrons_per_atom": 5.3, "centre_eV": -1.23, "lower_mark_eV": -2.4, "upper_mark_eV": -0.4}, "Cl 3p": {"electrons_per_atom": 5.4, "centre_eV": -2.44, "lower_mark_eV": -3.3, "upper_mark_eV": -1.2}}, "shares_within_0.3_eV_of_the_valence_band_top_percent": {"I 5p": 96, "Pu 5f": 2, "Cl 3p": 1, "the rest": 1}, "shares_within_0.3_eV_of_the_conduction_band_bottom_percent": {"Pu 5f": 78, "I 5p": 16, "Cl 3p": 4, "the rest": 1}, "shares_of_the_highest_filled_state_percent": {"I 5p": 99}, "shares_of_the_lowest_empty_state_percent": {"Pu 5f": 89, "I 5p": 8, "Cl 3p": 1, "the rest": 1}}, "structure": {"cell": {"a": 13.46, "b": 8.215, "c": 8.309, "beta": 128.16}, "sites": [["K", "4i", 0.2486, 0, 0.7799], ["Pu", "2a", 0, 0, 0], ["I", "8j", 0.044, 0.2541, 0.2983], ["Cl", "4i", 0.2352, 0, 0.1475]], "relaxed_in": "r²SCAN+U (U = 1 eV on Pu)", "starting_structure": "a calculated one, made by putting other elements into a structure from the Materials Project or the Crystallography Open Database and relaxing it with the learned potential PET-OMat"}, "ground_state": {"method": "r²SCAN+U", "program": "dft", "energy_above_hull_meV_per_atom": 76, "magnetic_order": "antiferromagnetic"}, "notes_on_the_results": {"notes": ["Part of Pu 6d lies far down, among the s bands, which pull its lower mark down to −12.8 eV, and can pull its centre too, which comes out at −4.00 eV, so neither is given as a value.", "The highest energy at which K 3p holds most of the states is −13.05 eV, and the next band begins 1.30 eV above that.", "The remaining notes are on the crystal's structure and ground state.", "The ground state's moments on plutonium are the spins alone, without the orbital moments that spin–orbit coupling brings. The real moments on plutonium, and their order, may be quite different, or they may vanish.", "The electrons with a U may settle in several states, and this is the lowest that a search found in this cell."]}, "run_times": {"this_property": ["r²SCAN+U single point with density of states (18 atoms, 48 k-points, 245-point k-mesh for the density of states, spin-polarised): 3.8 min on 16 vCPUs (Intel Xeon)."]}}